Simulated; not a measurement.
{"formula": "Y4NiZn", "space_group": "F-43m", "property": "Bader charges", "method": {"name": "r²SCAN, with Bader's analysis of the density", "program": "our DFT code", "known_error": "In our tests on over 100 crystals, our DFT code's and VASP's mean charges of an element differed by 0.01 e in the median, and by about 0.3 e at most, in perchlorates, where our DFT code's match a calculation with all the electrons."}, "notes": ["Sites are numbered by element in the order of the structure's list, and are given only where an element's atoms differ by 0.05 e or more.", "A Bader charge is not an oxidation state: in a salt it's usually smaller, and in an alloy it also counts how the atoms share the space.", "Our own script averages the atoms' charges, and gives any maximum of the density on a bond between two like atoms of a non-metal or metalloid to those atoms.", "Electrons between the atoms, as in an electride, count as an atom's unless the density has a maximum there."], "values": {"mean_charges_e": {"Y": 1.09, "Ni": -2.44, "Zn": -1.53}, "charges_of_unlike_sites_e": {"Y1": 1.28, "Y2": 0.88, "Y3": 1.17}, "mean_basin_volumes_Å3": {"Y": 21.0, "Ni": 30.3, "Zn": 30.2}, "electrons_outside_the_atoms_per_formula_unit": 0.37}, "structure": {"cell": {"a": 13.332}, "sites": [["Y", "16e", 0.1025, 0.1025, 0.1025], ["Y", "24f", 0.3136, 0, 0], ["Y", "24g", 0.5589, 0.25, 0.25], ["Ni", "16e", 0.8932, 0.8932, 0.8932], ["Zn", "16e", 0.3269, 0.3269, 0.3269]], "relaxed_in": "r²SCAN", "starting_structure": "a calculated one from the Alexandria database"}, "ground_state": {"method": "r²SCAN", "program": "our DFT code", "energy_above_hull_meV_per_atom": 18, "magnetic_order": "none"}, "notes_on_the_results": {"notes": ["The density has maxima away from the nuclei, whose 0.37 electrons per formula unit belong to no atom.", "The basins leave out 2% of the cell, where the density is under 0.001 electrons per bohr³ or belongs to no atom."]}, "run_times": {"this_property": ["Our DFT code, r²SCAN single point with Bader charges (24 atoms, 6×6×6 k-mesh): 38 s on 16 vCPUs (Intel Xeon)."]}}